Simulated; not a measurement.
{"formula": "AlTi3N4", "space_group": "Pm-3m", "property": "Bader charges", "method": {"name": "r²SCAN, with Bader's analysis of the density", "program": "our DFT code", "known_error": "In our tests on over 100 crystals, our DFT code's and VASP's mean charges of an element differed by 0.01 e in the median, and by about 0.3 e at most, in perchlorates, where our DFT code's match a calculation with all the electrons."}, "notes": ["Sites are numbered by element in the order of the structure's list, and are given only where an element's atoms differ by 0.05 e or more.", "A Bader charge is not an oxidation state: in a salt it's usually smaller, and in an alloy it also counts how the atoms share the space.", "Our own script averages the atoms' charges, and gives any maximum of the density on a bond between two like atoms of a non-metal or metalloid to those atoms.", "Electrons between the atoms, as in an electride, count as an atom's unless the density has a maximum there."], "structure": {"cell": {"a": 4.201}, "sites": [["Al", "1a", 0, 0, 0], ["Ti", "3c", 0, 0.5, 0.5], ["N", "1b", 0.5, 0.5, 0.5], ["N", "3d", 0.5, 0, 0]], "relaxed_in": "r²SCAN", "starting_structure": "an ordered model of a disordered alloy, made by putting other elements into a structure from the Materials Project or the Crystallography Open Database and relaxing it with the learned potential PET-OMat"}, "values": {"mean_charges_e": {"Al": 2.52, "Ti": 1.85, "N": -2.02}, "charges_of_unlike_sites_e": {"N1": -1.84, "N2": -2.08}, "mean_basin_volumes_Å3": {"Al": 3.6, "Ti": 7.5, "N": 12.0}}, "ground_state": {"method": "r²SCAN", "program": "our DFT code", "energy_above_hull_meV_per_atom": 169, "magnetic_order": "none"}, "run_times": {"this_property": ["Our DFT code, r²SCAN single point with Bader charges (8 atoms, 1,372 k-points): 7 s on 4 vCPUs (AMD EPYC)."]}}